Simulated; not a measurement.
{"formula": "Zr3Co2CuAl3", "space_group": "P-62m", "property": "relaxed structure and formation energy", "method": {"name": "r²SCAN", "program": "our DFT code", "known_error": "On magnetic metals in our tests, it missed measured formation enthalpies by 0.08 eV per atom and volumes by 2% on average. Its competing phases and elements may have used any of our builds. Put on one zero, their energies agreed within 0.13 meV per atom in nine of ten, but about one magnetic run in fifty ended in another state."}, "notes": ["A learned potential took the relaxation's first steps, and DFT finished it. No distortion of lower symmetry was looked for, except any that an order of spins or orbitals brings, so the crystal may be unstable against one.", "The hull is built from a list of measured and predicted phases of these elements, in the same method. Most of those were relaxed by a learned potential and then loosely by DFT, which in a few left the potential's cell as it was.", "In our tests the cohesive energies of 22 transition metals missed by 0.4 eV per atom on average, and a compound carries its elements' errors in proportion.", "The states at the Fermi level are averaged over about 0.1 eV.", "The formation energy is relative to ω-Zr (lower in r²SCAN than its usual form), ferromagnetic fcc Co (lower in r²SCAN than its usual form), fcc Cu and fcc Al.", "Our list of phases has no other structure of this formula, so none was compared.", "r²SCAN puts the magnetic metals Cr, Fe and Co too low in energy beside many of their compounds, so one that has been made can seem unstable, most of all where that element is among its competing phases. In our tests, the formation energies of CoSb, Co₂P, Zr₂Co, HfCo₂, FeGe, FeSi and Cr₃Si lay about 0.1 to 0.2 eV per atom above measured ones, but those of Pt's alloys with Cr or Fe (CrPt₃, FePt, FePt₃ and Fe₃Pt) lay about as far below.", "r²SCAN can give a metal moments that are too large, or that the real one lacks, and can choose the wrong order."], "values": {"formation_energy_eV_per_atom": -0.521, "energy_above_hull_meV_per_atom": 0, "cohesive_energy_eV_per_atom": 5.1, "band_gap_eV": 0.0, "states_at_fermi_level_per_eV_per_atom": 0.23, "unenhanced_sommerfeld_coefficient_mJ_per_K2_per_mol_of_atoms": 0.55, "density_g_per_cm3": 6.16, "volume_Å3_per_atom": 16.07, "magnetic_order": "antiferromagnetic", "kind_of_order_is_decided_in_this_method": true, "net_moment_μB_per_formula_unit": 0.0, "dimensions_of_bonding": 3, "is_polar": false, "nearest_neighbours_Å": {"Cu–Al": 2.47, "Co–Al": 2.66, "Zr–Co": 2.72}, "neighbours": {"Zr": "4 Co at 2.72 Å, 1 Cu at 2.88 Å, 6 Al (2 at 2.90 and 4 at 3.02 Å) and 2 Zr at 3.35 Å", "Co": "3 Al at 2.66 Å and 6 Zr at 2.72 Å", "Cu": "6 Al at 2.47 Å and 3 Zr at 2.88 Å", "Al": "2 Cu at 2.47 Å, 2 Co at 2.66 Å and 6 Zr (2 at 2.90 and 4 at 3.02 Å)"}, "shortest_distances_of_other_pairs_Å": {"Al–Al": 3.15, "Co–Co": 3.35, "Cu–Cu": 3.35}, "lowest_mixture_of_other_formulas": [{"formula": "Co2ZrAl", "space_group": "Fm-3m", "share_of_atoms": 0.444, "formation_energy_eV_per_atom": -0.513, "structure_is_from": "the Materials Project"}, {"formula": "ZrCuAl", "space_group": "P-62m", "share_of_atoms": 0.267, "formation_energy_eV_per_atom": -0.475, "structure_is_from": "Alexandria"}, {"formula": "Zr4Al3", "space_group": "P6/mmm", "share_of_atoms": 0.156, "formation_energy_eV_per_atom": -0.512, "structure_is_from": "the Materials Project"}, {"formula": "Zr2CuAl3", "space_group": "R-3m", "share_of_atoms": 0.133, "formation_energy_eV_per_atom": -0.569, "structure_is_by_analogy": true}], "energy_above_that_mixture_meV_per_atom": -11}, "structure": {"cell": {"a": 7.062, "c": 3.348}, "sites": [["Zr", "3f", 0.4072, 0, 0], ["Co", "2d", "1/3", "2/3", 0.5], ["Cu", "1a", 0, 0, 0], ["Al", "3g", 0.7426, 0, 0.5]], "relaxed_in": "r²SCAN", "before_relaxation": {"source": "a calculated one from the Open Quantum Materials Database", "space_group": "P-62m", "cell": {"a": 6.972, "c": 3.444}, "sites": [["Zr", "3f", 0.4122, 0, 0], ["Co", "2d", "1/3", "2/3", 0.5], ["Cu", "1a", 0, 0, 0], ["Al", "3g", 0.7444, 0, 0.5]]}}, "repeats": [{"of": "relaxation and ground state", "report": ["VASP relaxed Zr₃Co₂CuAl₃ again in r²SCAN, from our DFT code's structure but with its own starting spins, with VASP's own PAW files and energies of the elements. Our DFT code's values are in brackets.", "It has space group P-62m, with a = 7.047 Å (7.062 Å), c = 3.357 Å (3.348 Å), and no atom shifted by more than 0.008 Å within the cell.", "Formation energy: −0.521 eV per atom (−0.521).", "Volume: 16.04 Å³ per atom (16.07).", "Gap: 0.00 eV (0.00).", "Net moment: 0.00 μB per formula unit (0.00).", "Largest site moment: 1.20 μB (1.22).", "Magnetism: antiferromagnetic, with no net moment. Spins are parallel out to 3.36 Å, and opposed in all of the Co–Co pairs at 4.07 Å and in all at 5.27 Å. The spins form alternating (100) layers, 2.0 to 4.1 Å apart. The moments within atomic spheres, whose radii are about 0.4 of each atom's shortest bond and so grow with it, are Co ±1.20 μB.", "This is the lowest state found from 11 collinear starts. On the structure relaxed from parallel spins, rougher runs with fewer k-points give the states these energies in meV per Co, by the share of Co–Co pairs that are opposed: this order (none at 3.36 Å and all at 4.06 Å), −76; none at 3.36 Å and 2/3 at 4.06 Å, −43; none at 3.36 Å and 1/3 at 4.06 Å (0.9 μB on Co), −23; half at 3.36 Å and all at 4.06 Å, −10.2; parallel (0.8 μB on Co), 0; all at 3.36 Å and 2/3 at 4.06 Å (0.7 μB on Co), +43. With each relaxed and with the full k-points, this state lies 73 meV per Co below parallel spins. The list leaves out further states, from +22 up."], "run_times": {"this_calculation": ["The learned potential PET-OMat, finite-difference Hessian to precondition DFT's relaxation, 5 runs (9 atoms): 8 to 11 s each on 4 vCPUs (AMD EPYC), summing to 48 s."]}}], "notes_on_the_results": {"notes": ["Its electrons could fill whole bands, but these overlap the next by at least 1.17 eV."]}, "run_times": {"relaxation_and_ground_state": ["The learned potential PET-OMat, first guess at the structure, which DFT may not use (9 atoms): 22 s on 4 vCPUs (Intel Xeon).", "Our DFT code, r²SCAN single point, 5 runs (9 atoms): from 13 s (432 k-points, light settings) to 45 s (735 k-points, spin-polarised) on 4 vCPUs (AMD EPYC), summing to 2.1 min.", "Our DFT code, r²SCAN single point, 5 runs (spin-polarised): from 14 s (9 atoms, 735 k-points) to 39 s (36 atoms, 108 k-points, light settings) on 16 vCPUs (AMD EPYC), summing to 2.6 min.", "Our DFT code, r²SCAN relaxation, 4 runs (9 atoms, spin-polarised): from 14 s (297 k-points, 5 steps) to 27 s (735 k-points, 5 steps) on 16 vCPUs (AMD EPYC), summing to 81 s.", "Our DFT code, r²SCAN single point, 4 runs (18 atoms, spin-polarised, light settings): from 64 s (216 k-points) to 2.5 min (6×6×6 k-mesh) on 16 vCPUs (AMD EPYC), summing to 6.7 min.", "Our DFT code, r²SCAN single point with band energies (9 atoms, 735 k-points, bands at 210 k-points, spin-polarised): 24 s on 16 vCPUs (AMD EPYC).", "Together these used 3.1 vCPU-hours."]}}